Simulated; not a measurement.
{"formula": "HfSbH", "space_group": "P-6m2", "property": "Bader charges", "method": {"name": "r²SCAN, with Bader's analysis of the density", "program": "our DFT code", "known_error": "In our tests on over 100 crystals, our DFT code's and VASP's mean charges of an element differed by 0.01 e in the median, and by about 0.3 e at most, in perchlorates, where our DFT code's match a calculation with all the electrons."}, "notes": ["A Bader charge is not an oxidation state: in a salt it's usually smaller, and in an alloy it also counts how the atoms share the space.", "Our own script averages the atoms' charges, and gives any maximum of the density on a bond between two like atoms of a non-metal or metalloid to those atoms.", "The values leave out spin–orbit coupling.", "The remaining notes are on the crystal's structure and ground state.", "With spin–orbit coupling a gap in r²SCAN is usually too narrow, so it needn't be nearer the real one than the gap without."], "caution": "The crystal's structure or ground state is in some doubt; see the notes after the results.", "structure": {"cell": {"a": 3.75, "c": 3.932}, "sites": [["Hf", "1a", 0, 0, 0], ["Sb", "1d", "1/3", "2/3", 0.5], ["H", "1e", "2/3", "1/3", 0]], "relaxed_in": "r²SCAN", "starting_structure": "a calculated one from the Open Quantum Materials Database"}, "values": {"mean_charges_e": {"Hf": 1.69, "Sb": -1.1, "H": -0.59}, "mean_basin_volumes_Å3": {"Hf": 13.8, "Sb": 27.7, "H": 6.4}}, "ground_state": {"method": "r²SCAN", "program": "our DFT code", "energy_above_hull_meV_per_atom": 0, "magnetic_order": "none"}, "notes_on_the_results": {"notes": ["The remaining notes are on the crystal's structure and ground state.", "In r²SCAN, a gap as narrow as this crystal's is often half the real one, or less."]}, "run_times": {"this_property": ["Our DFT code, r²SCAN single point with Bader charges (3 atoms, 10×10×10 k-mesh): 12 s on 4 vCPUs (Intel Xeon)."]}}